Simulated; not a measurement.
{"formula": "GaAl2P3", "space_group": "Cc", "property": "elastic stiffness", "method": {"name": "r²SCAN, from the stresses under strains of about 1% with the atoms relaxed, at 0 K", "program": "dft", "known_error": "In our tests of r²SCAN on semiconductors and insulators without moments, the bulk modulus was typically 6% from the measured one (167 crystals), and the shear modulus 4%, mostly too high (57)."}, "notes": ["The constants are the independent ones, in Voigt's notation, with x along a and y in the plane of a and b.", "The first three moduli are a polycrystal's, as Hill's means of Reuss's and Voigt's bounds, and they give the sound speeds and the Debye temperature. The hydrostatic bulk modulus is a single crystal's, in the limit of zero pressure. The minimum conductivity is Cahill's estimate of what vibrations alone would carry in the same solid fully disordered, at high temperature, and isn't the crystal's.", "An elastically stable crystal can still have unstable vibrations.", "The remaining notes are on the crystal's structure and ground state.", "The gap in r²SCAN is typically 20 to 30% too narrow, by our tests."], "values": {"bulk_modulus_GPa": 89.4, "shear_modulus_GPa": 53.4, "young_modulus_GPa": 134, "poisson_ratio": 0.25, "elastically_stable": true, "elastic_constants_GPa": {"C11": 170, "C12": 54.3, "C13": 43.8, "C22": 170, "C23": 43.9, "C33": 181, "C44": 47.4, "C55": 47.4, "C66": 57.8, "C15": 15.0, "C25": -14.9, "C35": -0.1, "C46": -14.9}, "density_g_per_cm3": 2.93, "hydrostatic_bulk_modulus_GPa": 89.4, "bulk_modulus_bounds_GPa": [89.4, 89.4], "shear_modulus_bounds_GPa": [51.0, 55.8], "universal_anisotropy_index": 0.47, "bulk_over_shear_modulus": 1.68, "young_moduli_along_x_y_z_GPa": [140, 140, 164], "linear_compressibilities_along_x_y_z_per_TPa": [3.73, 3.73, 3.72], "longitudinal_sound_speed_km_per_s": 7.41, "transverse_sound_speed_km_per_s": 4.27, "mean_sound_speed_km_per_s": 4.74, "debye_temperature_K": 516, "minimum_lattice_thermal_conductivity_W_per_m_K": 1.2}, "structure": {"cell": {"a": 6.702, "b": 11.606, "c": 6.701, "beta": 109.48}, "sites": [["Ga", "4a", 0, 0.0831, 0], ["Al", "4a", 0.0002, 0.2498, 0.5001], ["Al", "4a", 0.4997, 0.0833, 0.5], ["P", "4a", 0.3749, 0.4168, 0.1252], ["P", "4a", 0.3752, 0.2502, 0.6251], ["P", "4a", 0.3749, 0.0834, 0.125]], "relaxed_in": "r²SCAN", "starting_structure": "a calculated one from the Alexandria database"}, "ground_state": {"method": "r²SCAN", "program": "dft", "energy_above_hull_meV_per_atom": 3, "magnetic_order": "none"}, "run_times": {"this_property": ["r²SCAN relaxation in a fixed cell for the elastic constants, 8 runs (12 atoms, 84 k-points): from 10 s to 27 s (both of those: 3 steps) on 16 vCPUs, summing to 2.4 min."]}}